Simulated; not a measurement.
{"material": "amorphous Al₅₀Si₅₀ oxynitride with 8% N", "family": "silicate glasses and oxynitrides", "design": {"base": "Si", "second": "Al", "second_percent": 50, "third": null, "third_percent": 0, "fourth": null, "fourth_percent": 0, "nitrogen": 8}, "nominal_atomic_percent": {"Al": 18.64, "N": 5.02, "O": 57.71, "Si": 18.64}, "method": "One cell of this glass, which learned potentials quenched from the melt and DFT then relaxed. One cell's values scatter about the glass's. Springs kept the hot anions from pairing. So fast a quench leaves more disorder than a real glass has, and the composition may really crystallise or unmix. VASP then calculated the cells in r²SCAN+rVV10 at one k-point, without spin. A learned potential proposes how the ions follow a strain or a field, and directions in which it slides are pinned. That can leave one cell's modulus a fifth too high. The moduli are Voigt's averages, an upper bound. Neighbours are counted within 1.32 times the cation's usual distance to its three nearest anions, and their means are over the cations. The mean bond length averages each kind of bond's median. The formation energy is from the elements' crystals and molecules, with no correction. The electrons' responses are plain r²SCAN's. The spectrum is of independent electrons on a finer mesh, with the empty bands raised by HSE06's shift. Tauc's line is fitted where α is 30,000 to 200,000 per cm, and no gap is given where it ends well below the cells' lowest transitions. The index is at 633 nm, from ε∞ in a finite field, with that spectrum's dispersion.", "check_against_measurements": {"summary": "Against measurements on dense films and bulk glasses of oxides and oxynitrides, this method's mean error, and its root-mean-square error in a change, were: density 1% low and 5% (45 cases); Young's modulus 18% low and 21% (29 cases); index 1% high and 3% (34 cases); dielectric constant κ 3% low and 37% (76 cases); Tauc gap 13% low and 23% (31 cases, and 1 with no value). Over amorphous materials of all sorts, they were 1% high and 2% for 50 bond lengths, and 1% high and 13% for 53 coordination numbers. No formation energy or thermal conductivity was compared.", "properties": {"density": {"bar": "met", "least_change_taken_as_resolved": "12%"}, "Young's modulus": {"bar": "missed, with an error in a change of 21% (23% among films), against a bar of 11% and 64% for predicting no change", "least_change_taken_as_resolved": "26%"}, "refractive index": {"bar": "missed, with an error in a change of 4.1% among films, against a bar of 3.5% and 19% for predicting no change", "least_change_taken_as_resolved": "7%"}, "dielectric constant κ": {"bar": "missed, with an error in a change of 37% (45% among films), against a bar of 15% and 90% for predicting no change", "least_change_taken_as_resolved": "45%"}, "Tauc gap": {"bar": "missed, with an error in a change of 23%, against a bar of 9% and 39% for predicting no change", "least_change_taken_as_resolved": "26%"}, "mean bond length": {"bar": "missed, with an error in a change of 2.7% among films, against a bar of 2% and 22% for predicting no change", "least_change_taken_as_resolved": "4%"}, "mean coordination number": {"bar": "missed, with an error in a change of 13% (15% among films), against a bar of 10% and 69% for predicting no change", "least_change_taken_as_resolved": "17%"}}}, "atoms_in_the_cell": {"Al": 19, "N": 5, "O": 59, "Si": 19}, "density_g_per_cm3": 2.726, "youngs_modulus_gpa": 126.329, "mean_coordination": 4.237, "mean_bond_length_angstrom": 1.728, "formation_energy_ev_per_atom": -2.879, "static_dielectric_constant": 6.261, "refractive_index": 1.61, "tauc_gap_ev": 5.836, "bulk_modulus_gpa": 85.107, "shear_modulus_gpa": 50.427, "electronic_dielectric_constant": 2.554, "hse06_gap_between_levels_at_gamma_ev": 5.091, "failures": [], "structure_from_the_learned_potential": {"cubic_cell_side_angstrom": 10.817, "positions_angstrom": {"Al": [[2.287, 10.331, 5.841], [7.064, 10.772, 1.409], [9.841, 4.068, 3.992], [10.024, 4.928, 9.145], [9.871, 10.247, 0.283], [7.45, 10.357, 4.789], [3.933, 6.337, 6.684], [7.198, 4.755, 3.809], [4.697, 7.507, 9.574], [8.05, 4.796, 6.964], [4.117, 6.116, 3.629], [7.488, 2.98, 8.838], [7.737, 10.559, 8.904], [2.78, 5.77, 0.612], [1.725, 6.278, 8.569], [7.776, 8.493, 0.072], [5.761, 6.315, 1.575], [10.285, 1.804, 8.939], [6.768, 7.705, 7.852]], "N": [[0.424, 5.007, 3.245], [8.533, 4.922, 5.104], [10.196, 7.33, 5.756], [2.114, 6.749, 6.83], [6.819, 7.254, 9.729]], "O": [[3.979, 9.034, 9.319], [7.205, 1.247, 8.203], [7.415, 7.339, 1.508], [4.489, 7.091, 5.168], [8.565, 9.804, 1.361], [3.609, 9.65, 4.995], [6.766, 0.88, 5.614], [10.776, 1.858, 7.258], [6.987, 10.102, 10.438], [4.406, 8.079, 3.031], [3.315, 3.141, 9.013], [8.43, 5.193, 2.572], [1.531, 6.656, 1.35], [2.452, 3.882, 0.493], [5.051, 7.182, 7.801], [9.19, 3.129, 9.323], [7.234, 3.219, 6.937], [6.64, 3.123, 3.723], [4.878, 2.081, 7.101], [1.481, 7.304, 3.985], [7.632, 6.667, 6.662], [9.179, 2.581, 3.337], [0.611, 3.364, 5.003], [2.948, 5.117, 4.496], [9.577, 8.653, 10.232], [7.187, 2.085, 1.418], [7.339, 9.311, 7.795], [4.899, 7.714, 0.637], [2.727, 1.316, 1.421], [10.078, 7.318, 2.317], [2.512, 3.152, 3.059], [9.395, 0.379, 9.613], [9.661, 4.934, 7.489], [0.857, 2.189, 9.935], [0.573, 10.586, 0.952], [5.495, 10.122, 1.789], [2.553, 0.206, 10.026], [10.059, 9.168, 7.733], [6.451, 4.903, 0.521], [2.387, 2.886, 6.671], [1.461, 0.894, 5.25], [4.73, 3.031, 1.446], [4.02, 5.689, 1.834], [3.152, 6.348, 9.766], [6.234, 9.125, 4.742], [0.951, 9.103, 5.758], [6.195, 2.713, 9.985], [8.14, 7.35, 4.049], [8.967, 5.606, 10.413], [5.882, 5.793, 3.319], [7.493, 0.476, 3.197], [1.332, 8.894, 9.272], [0.061, 6.782, 8.939], [2.617, 10.476, 7.504], [2.937, 9.511, 1.344], [4.282, 4.677, 7.062], [7.167, 4.799, 8.699], [9.056, 9.895, 5.332], [1.095, 4.65, 9.218]], "Si": [[2.135, 10.803, 0.739], [1.716, 4.205, 3.994], [4.746, 8.639, 4.595], [10.643, 8.367, 9.015], [7.683, 2.098, 3.075], [6.121, 3.17, 0.657], [3.763, 3.215, 7.428], [6.442, 1.794, 6.822], [8.721, 6.614, 5.389], [1.919, 3.336, 9.775], [1.049, 2.155, 6.126], [2.671, 9.84, 8.945], [7.421, 5.689, 10.03], [4.418, 8.975, 1.616], [10.106, 9.023, 6.116], [0.674, 6.586, 2.699], [1.111, 7.376, 5.599], [3.142, 2.817, 1.646], [8.573, 6.815, 2.569]]}}, "structure_relaxed_by_dft": {"cubic_cell_side_angstrom": 10.787, "positions_angstrom": {"Al": [[2.282, 10.319, 5.809], [7.03, 10.74, 1.4], [9.814, 4.069, 3.958], [10.001, 4.902, 9.14], [9.835, 10.208, 0.296], [7.441, 10.325, 4.768], [3.926, 6.311, 6.661], [7.177, 4.736, 3.805], [4.678, 7.481, 9.539], [8.044, 4.78, 6.942], [4.107, 6.098, 3.623], [7.462, 2.975, 8.814], [7.71, 10.53, 8.878], [2.773, 5.748, 0.602], [1.72, 6.239, 8.536], [7.745, 8.473, 0.077], [5.732, 6.3, 1.577], [10.249, 1.785, 8.92], [6.747, 7.687, 7.818]], "N": [[0.432, 5.011, 3.231], [8.518, 4.904, 5.091], [10.176, 7.314, 5.731], [2.115, 6.728, 6.809], [6.801, 7.244, 9.694]], "O": [[3.975, 9.014, 9.274], [7.197, 1.249, 8.174], [7.38, 7.31, 1.499], [4.485, 7.072, 5.157], [8.523, 9.757, 1.365], [3.607, 9.631, 4.974], [6.761, 0.881, 5.586], [10.723, 1.841, 7.234], [6.952, 10.084, 10.408], [4.401, 8.043, 3.019], [3.313, 3.119, 9.003], [8.42, 5.169, 2.565], [1.524, 6.65, 1.313], [2.44, 3.861, 0.509], [5.039, 7.153, 7.775], [9.163, 3.119, 9.304], [7.203, 3.219, 6.912], [6.61, 3.108, 3.706], [4.857, 2.056, 7.075], [1.491, 7.303, 3.955], [7.615, 6.648, 6.644], [9.156, 2.57, 3.335], [0.594, 3.369, 4.996], [2.945, 5.113, 4.505], [9.535, 8.62, 10.203], [7.175, 2.073, 1.405], [7.315, 9.292, 7.758], [4.878, 7.686, 0.622], [2.731, 1.3, 1.454], [10.047, 7.312, 2.291], [2.515, 3.144, 3.081], [9.36, 0.366, 9.592], [9.649, 4.931, 7.482], [0.849, 2.162, 9.914], [0.559, 10.572, 0.963], [5.463, 10.096, 1.786], [2.575, 0.225, 10.016], [10.034, 9.139, 7.709], [6.427, 4.895, 0.518], [2.365, 2.876, 6.664], [1.448, 0.903, 5.208], [4.726, 3.018, 1.453], [3.999, 5.669, 1.835], [3.152, 6.315, 9.726], [6.234, 9.089, 4.73], [0.961, 9.084, 5.739], [6.165, 2.705, 9.949], [8.12, 7.33, 4.032], [8.944, 5.588, 10.402], [5.868, 5.77, 3.311], [7.469, 0.463, 3.181], [1.322, 8.912, 9.266], [0.074, 6.763, 8.928], [2.595, 10.475, 7.478], [2.906, 9.464, 1.349], [4.272, 4.654, 7.045], [7.152, 4.788, 8.673], [9.049, 9.887, 5.305], [1.093, 4.626, 9.208]], "Si": [[2.126, 10.773, 0.753], [1.708, 4.205, 3.998], [4.742, 8.613, 4.58], [10.62, 8.349, 8.998], [7.661, 2.083, 3.065], [6.106, 3.163, 0.652], [3.748, 3.192, 7.414], [6.426, 1.787, 6.797], [8.703, 6.59, 5.371], [1.913, 3.308, 9.764], [1.028, 2.154, 6.101], [2.67, 9.839, 8.92], [7.4, 5.685, 10.001], [4.393, 8.942, 1.606], [10.089, 9.004, 6.093], [0.679, 6.587, 2.672], [1.121, 7.356, 5.575], [3.139, 2.804, 1.669], [8.55, 6.795, 2.552]]}}, "run_times": ["melt and quench on the learned potential PET-MAD-S 1.6 (with VASP's single points, to correct its pressure), 6 runs (102 atoms): 4,605 to 7,487 s each on 4 vCPUs (AMD EPYC).", "r²SCAN+rVV10 relaxation in VASP, 6 runs (102 atoms): 243 to 564 s each on 16 vCPUs (AMD EPYC, Intel Xeon).", "r²SCAN response to a field in VASP, 4 runs (102 atoms): 932 to 1,365 s each on 16 vCPUs (AMD EPYC).", "r²SCAN+rVV10 force constants in VASP, 4 runs (102 atoms): 320 to 541 s each on 16 vCPUs (AMD EPYC, Intel Xeon).", "r²SCAN+rVV10 elastic constants in VASP, 5 runs (102 atoms): 623 to 928 s each on 16 vCPUs (AMD EPYC, Intel Xeon).", "HSE06 levels in VASP, 4 runs (102 atoms): 96 to 162 s each on 16 vCPUs (AMD EPYC).", "r²SCAN optical spectrum in VASP, 4 runs (102 atoms): 446 to 695 s each on 16 vCPUs (AMD EPYC, Intel Xeon).", "r²SCAN response to a field in VASP (again, by damped steps, as the Born charges had missed their sum rule), 2 runs (102 atoms): 886 to 2,041 s each on 16 vCPUs (AMD EPYC).", "r²SCAN+rVV10 elastic constants in VASP, with no result: 918 s on 16 vCPUs (Intel Xeon)."]}